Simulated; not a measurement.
{"formula": "LiCaPdF6", "space_group": "P4_2nm", "property": "magnetic ground state among collinear orders", "method": {"name": "r²SCAN", "program": "dft", "known_error": "On insulators without a U in our tests, it told rightly whether a magnet has a net moment or is an antiferromagnet in 124 of 135, missed measured ordered moments by 0.4 μB on average, and gave an order to 9 of 22 that really have none. Its competing phases and elements may have used any of our builds. Put on one zero, their energies agreed within 0.13 meV per atom in nine of ten, but about one magnetic run in fifty ended in another state."}, "notes": ["The moments are spins alone, and a site's is that within a sphere whose radius is about 0.4 of its atom's shortest bond.", "A label such as F1 counts that element's sites, in the structure's order."], "caution": "Some of these results are doubtful; see the notes after them.", "structure": {"cell": {"a": 4.852, "c": 9.979}, "sites": [["Li", "2a", 0, 0, 0], ["Ca", "2a", 0, 0, 0.3482], ["Pd", "2a", 0, 0, 0.6777], ["F", "4c", 0.1818, 0.1818, 0.8451], ["F", "4c", 0.2061, 0.2061, 0.5235], ["F", "4c", 0.2184, 0.2184, 0.1744]], "relaxed_in": "r²SCAN", "starting_structure": "a calculated one from the Alexandria database"}, "values": {"magnetic_order": "ferromagnetic", "kind_of_order_is_decided_in_this_method": false, "net_moment_μB_per_formula_unit": 1.0, "magnetisation_T": 0.099, "site_moments_μB": {"Pd": 0.61, "F1": 0.08, "F2": 0.08}, "list_of_orders": [{"order": "parallel spins", "energy_meV_per_magnetic_atom": 0}, {"order": "spins opposed in all of the Pd–Pd pairs at 4.85 Å and half at 6.06 Å", "energy_meV_per_magnetic_atom": 0.1}, {"order": "spins opposed in none of the Pd–Pd pairs at 4.85 Å and half at 6.06 Å", "energy_meV_per_magnetic_atom": 0.3}, {"order": "spins opposed in half of the Pd–Pd pairs at 4.85 Å and half at 6.06 Å", "energy_meV_per_magnetic_atom": 0.3}]}, "ground_state": {"method": "r²SCAN", "program": "dft", "energy_above_hull_meV_per_atom": 69}, "notes_on_the_results": {"notes": ["By their coarse meshes of k-points, the list's energies can be several meV off.", "The lowest orders that were compared lie within 1 meV per magnetic atom of each other, so in this method the crystal would order only below about 10 K, if at all, unless other pairs of spins couple more strongly.", "The magnetic order is undecided, since the lowest states are too close to rank with confidence. One of them has opposed spins and no net moment, and the values are for another.", "This is the lowest state found from eight collinear starts. The list's distances and energies, per Pd, are from rougher runs with fewer k-points, on the structure relaxed from parallel spins. With the full k-points, and relaxed only where that promised a gain, the best other state of short period lies 0.3 meV per Pd higher. An order that turns over less often, as with two layers up and two down, or unevenly, as with one spin in four, lies closer to parallel spins, at +0.1 meV per Pd with the full k-points, but isn't counted as the best other state. In the rougher runs, an opposed order at +0.3 meV per Pd has a gap in r²SCAN that is 0.12 eV wider than parallel spins'. The list leaves out further states, from +0.5 up.", "Without a U, the gap in r²SCAN of a compound with moments on an open d shell can be several times too narrow."]}}